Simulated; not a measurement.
{"formula": "UB2", "space_group": "P6/mmm", "property": "relaxed structure and ground state", "method": {"name": "PBE", "program": "VASP 6.6.1", "in_general": "The crystal is relaxed with density functional theory in VASP, a plane-wave PAW code, using PBE, a GGA functional, with spin. DFT starts from a learned potential's guess (PET-MAD or PET-OMat) where that lies near the starting structure, and from the starting structure too where the guess goes far. A few collinear magnetic orders are tried wherever a moment survives, and the relaxation keeps the starting symmetry unless such an order lowers it. All this is at 0 K, for perfectly ordered crystals, without zero-point energy, spin–orbit coupling, a Hubbard U or long-range dispersion forces. VASP gives the energies, forces and stresses, and our own optimiser moves the atoms and the cell, with the stress corrected for the finite cutoff.", "caveats": ["Spin–orbit coupling, which is left out, splits the 5f bands of uranium, and DFT can miss strong correlation in them, so the real states at the Fermi level may be quite different."]}, "notes": ["Uranium has no stable isotope, so this crystal is radioactive."], "structure": {"cell": {"a": 3.086, "c": 4.012}, "sites": [["U", "1a", 0, 0, 0], ["B", "2d", "1/3", "2/3", 0.5]], "relaxed_in": "PBE", "starting_structure": "a measured one from the Crystallography Open Database", "before_relaxation": {"space_group": "P6/mmm", "cell": {"a": 3.13, "c": 3.989}, "sites": [["U", "1a", 0, 0, 0], ["B", "2d", "1/3", "2/3", 0.5]]}}, "values": {"volume_Å3_per_atom": 11.03, "density_g_per_cm3": 13.03, "formation_energy_eV_per_atom": -0.6, "band_gap_eV": 0.0, "magnetic_order": "none"}, "measured": ["Measured at an unlisted temperature: a = 3.130 Å and c = 3.989 Å (Toth et al., Monatshefte für Chemie - Chemical Monthly, 1961; COD 1510847). The relaxed volume is 2.2% smaller."], "notes_on_the_results": {"notes": ["Relaxed UB₂: space group P6/mmm, 3 atoms in the primitive cell, 11.03 Å³ per atom, 13.03 g/cm³", "Neighbours: U has 12 B at 2.68 Å and 6 U at 3.09 Å. B has 3 B at 1.78 Å and 6 U at 2.68 Å.", "Formation energy: −0.600 eV per atom, from α-U (space group Cmcm) and α-rhombohedral B (space group R-3m).", "Magnetism: no moments. No lower state came from starting with parallel spins.", "Band gap (PBE): none, so it is a metal. The density of states at the Fermi level, averaged over about 0.1 eV, is 0.85 per eV per atom. Spin–orbit coupling, which is left out, splits the 5f bands of uranium, and DFT can miss strong correlation in them, so the real states at the Fermi level may be quite different."]}, "run_times": {"this_calculation": ["VASP, PBE single point, 3 runs (3 atoms, light settings): from 6 s (800 k-points) to 15 s (180 k-points, spin-polarised) on 16 vCPUs, summing to 31 s.", "The learned potential PET-OMat, finite-difference Hessian to precondition DFT's relaxation, 2 runs (3 atoms): 9 to 14 s each on 4 vCPUs (AMD EPYC).", "VASP, PBE relaxation, 2 runs (3 atoms): 15 s (800 k-points, 3 steps) and 30 s (3,757 k-points, 2 steps) on 16 vCPUs.", "VASP, PBE single point with band energies (3 atoms, 1,690 k-points, bands at 255 k-points): 17 s on 16 vCPUs (Intel Xeon).", "Together these used 26 vCPU-minutes."]}}